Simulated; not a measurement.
{"material": "amorphous SiO₂/largely crystalline HfO₂ with an oxide layer of 50% Lu and 50% Mg", "family": "dipole layers between amorphous silica and largely crystalline hafnia", "design": {"dopant": "Mg", "codopant": "Lu", "share": 50}, "added_cations_1e14_per_cm2": {"Lu": 3.63, "Mg": 3.63}, "method": "Learned potentials made this structure. NEP89 quenched the two films, and PET-MAD relaxed them, and then, with every mass set to 25 u, melted the middle of the stack at 5000 K, held it at 3200 K for 4.5 ps, cooled it to 1400 K in 9 ps and then to 100 K, and relaxed it. r²SCAN at 500 eV (PAW, Γ point, dipole correction) then relaxed it for up to 12 steps, towards 0.12 eV/Å. Atoms tagged 0 stayed where the potentials put them, and those tagged 2 moved as one body. The undoped stacks' and crystalline oxides' values were calculated beforehand in the DFT code, with the same PAW files. A threshold shift is the vacuum step of a blank, which is the same stack with a layer of HfO₂, less this stack's.", "check_against_measurements": "This method missed its check: for six elements, differences between mean shifts were 0.32 V off, where 0.25 was allowed and predicting no change gives 0.44. That supports a large change's direction, and not its size. The other quantities are unchecked. No measured shift was compared for Lu.", "limits": "There is no silicon channel, gate metal or fixed charge, and the layer was put at the interface by hand. The potentials have no explicit long-range electrostatics. PET-MAD's energies favour large dipoles more than r²SCAN's do, so it probably exaggerates differences between layers. The slab's free faces can set its gap. The melt's height is fixed by an assumed volume for each oxide, which the added thickness mostly repeats.", "note": "This is one small glass. Its step scatters from glass to glass by 0.6 to 1.2 V, depending on the layer, so only the mean of many is a prediction. A state's shares are as the DFT code divides it among the atoms, and another division would give other shares.", "zero_of_the_shifts": "The blank only adds HfO₂ to HfO₂, which should shift nothing, yet its vacuum step lies 0.26 ± 0.05 V from that of the stack with no layer, for an unknown cause. So the zero of these shifts is unsure by about that much, and those from the blank were mostly more negative than the measured ones.", "threshold_shift_of_all_cells_V": {"mean": -0.289, "standard_error": 0.077, "cells": 128, "mean_from_the_stack_with_no_layer": -0.025}, "r2SCAN": {"vacuum_step_hafnia_less_silica_eV": -0.402, "slab_gap_eV": 4.253, "highest_filled_state_shares": {"Si": 0.0, "O": 0.85, "Hf": 0.01, "Mg": 0.02, "Lu": 0.11}, "lowest_empty_state_shares": {"Si": 0.12, "O": 0.64, "Hf": 0.12, "Mg": 0.09, "Lu": 0.03}, "threshold_shift_V": -1.142, "largest_force_left_eV_per_angstrom": 0.086, "dopants": {"Lu": {"effective_coordination_number": 4.91, "oxygen_bond_angstrom": 2.198, "share_of_its_oxygens_on_Si": 0.26, "share_of_its_oxygens_on_Hf": 0.74}, "Mg": {"effective_coordination_number": 3.8, "oxygen_bond_angstrom": 2.018, "share_of_its_oxygens_on_Si": 0.64, "share_of_its_oxygens_on_Hf": 0.5}}, "Si_O_Si_bridges": 42, "oxygens_on_one_Si": 12, "O_O_bonds": 0}, "structure_from_the_learned_potentials": {"cell_angstrom": [10.5, 10.5, 28.0], "elements": "Si O Si Si Si O O O O Si O O Si O O O O O Si O O Si O O Si Si O Si O Si O O O O Si O O Si O Si O O O Si Si O Si Si Si O Si O O O Si O O O O O O O O Si O O O O O Si O O Hf O Hf O O O O O O Hf O O O Hf Hf O Hf O O Hf Hf Hf O O Hf O Hf O O Hf Hf Hf O Hf O O O Hf O O Hf Hf Hf O O O O O O Hf O O Hf O O O O O O O O O O Hf O O Hf Hf O O O O Mg Lu O O Mg Mg O O Mg O Lu O Lu O O Lu O O", "tags": "000010011100010000011100110110011101101110000110110000111001101111001000221212122212212122222111211121122122221122122121122111222221111112111111111111111111111111", "positions_angstrom": [[8.664, 9.329, 5.997], [10.185, 8.838, 5.936], [7.684, 6.596, 5.85], [7.259, 2.282, 8.276], [8.495, 5.828, 13.582], [2.057, 10.131, 5.918], [5.978, 1.662, 7.482], [2.784, 5.138, 10.41], [4.179, 6.413, 12.198], [2.828, 2.404, 8.844], [9.453, 3.037, 5.003], [3.985, 9.291, 7.393], [4.941, 5.082, 6.023], [10.034, 10.352, 9.188], [10.035, 4.465, 7.252], [1.264, 8.725, 7.982], [8.048, 9.364, 7.517], [1.68, 3.224, 8.049], [7.469, 8.053, 8.316], [3.022, 8.931, 12.156], [3.728, 7.348, 9.52], [1.66, 1.376, 14.38], [6.226, 5.941, 5.507], [8.746, 0.332, 5.387], [5.331, 4.346, 8.916], [4.041, 6.162, 10.637], [8.416, 2.32, 7.161], [8.58, 10.244, 9.939], [4.266, 3.134, 9.021], [5.539, 1.998, 5.936], [4.389, 0.881, 5.666], [1.088, 6.424, 11.947], [0.106, 8.233, 10.472], [7.55, 1.075, 9.443], [3.386, 0.126, 6.707], [2.295, 2.179, 10.349], [0.361, 5.041, 9.652], [2.026, 5.938, 5.871], [8.662, 10.478, 11.496], [3.45, 9.942, 11.017], [6.834, 3.687, 8.903], [6.88, 1.986, 5.014], [7.811, 8.13, 5.249], [4.512, 8.522, 8.694], [0.859, 4.606, 8.166], [1.415, 1.326, 12.708], [2.132, 2.579, 11.905], [1.22, 8.806, 6.36], [1.283, 5.118, 10.981], [5.361, 5.35, 10.157], [9.922, 4.499, 5.623], [8.8, 5.603, 5.228], [1.813, 5.718, 7.471], [5.887, 7.891, 8.176], [10.363, 7.529, 11.911], [1.052, 3.827, 11.919], [4.188, 0.705, 11.688], [4.932, 5.23, 7.627], [3.539, 5.602, 5.405], [2.082, 10.018, 10.086], [6.948, 6.142, 13.918], [0.9, 5.006, 5.107], [4.698, 9.62, 9.914], [0.789, 9.321, 9.427], [7.876, 8.711, 9.768], [7.237, 0.555, 16.871], [4.967, 3.49, 5.712], [1.839, 7.519, 5.618], [0.06, 8.542, 13.19], [8.409, 1.913, 5.589], [7.998, 6.759, 7.464], [3.024, 1.074, 7.951], [6.253, 5.279, 21.471], [7.364, 3.529, 21.181], [3.234, 0.67, 19.007], [10.086, 0.027, 20.983], [1.044, 8.501, 19.432], [7.695, 1.78, 22.995], [3.077, 0.652, 14.782], [4.886, 1.777, 22.946], [10.085, 3.522, 20.979], [3.588, 0.026, 22.57], [2.121, 8.339, 15.404], [2.116, 0.026, 21.178], [7.366, 0.031, 21.181], [0.174, 7.79, 15.176], [1.001, 1.776, 21.46], [6.27, 5.316, 19.395], [1.003, 8.776, 21.462], [2.444, 8.778, 22.992], [2.444, 1.779, 22.986], [8.841, 3.527, 22.568], [1.003, 5.275, 21.461], [7.501, 3.881, 18.837], [2.133, 10.263, 17.579], [4.736, 8.458, 14.802], [6.254, 8.781, 21.469], [9.602, 0.59, 18.097], [10.046, 6.693, 18.929], [1.545, 2.945, 14.796], [4.837, 0.029, 20.987], [5.217, 7.001, 18.721], [2.536, 6.299, 16.749], [8.84, 0.029, 22.57], [7.697, 5.278, 22.997], [9.094, 0.839, 16.03], [10.138, 1.778, 22.939], [4.887, 5.278, 22.945], [2.115, 7.026, 21.179], [6.25, 1.78, 21.47], [9.76, 9.21, 16.135], [1.705, 1.913, 19.34], [3.589, 7.026, 22.571], [3.586, 3.526, 22.57], [0.206, 9.49, 17.978], [10.084, 7.026, 20.979], [4.887, 8.776, 22.942], [1.665, 4.396, 17.022], [2.444, 5.276, 22.991], [9.027, 8.436, 18.65], [3.943, 2.424, 18.264], [8.843, 7.027, 22.57], [7.697, 8.783, 22.996], [0.621, 7.105, 17.164], [2.423, 3.87, 18.783], [3.638, 5.487, 18.345], [4.836, 7.027, 20.986], [10.139, 5.275, 22.936], [4.836, 3.527, 20.987], [2.116, 3.528, 21.174], [10.139, 8.772, 22.938], [8.346, 0.802, 14.189], [9.345, 6.317, 14.92], [3.8, 7.849, 17.397], [8.84, 4.256, 13.604], [3.578, 9.588, 16.155], [9.131, 2.79, 16.008], [7.365, 7.03, 21.186], [5.699, 1.897, 17.09], [5.697, 6.784, 15.302], [6.312, 2.144, 12.459], [6.143, 8.705, 19.354], [6.621, 3.656, 17.161], [8.972, 5.129, 18.416], [2.869, 4.335, 14.28], [7.391, 2.649, 14.076], [0.382, 0.557, 14.868], [1.065, 5.296, 19.412], [4.61, 1.676, 13.399], [6.085, 0.936, 11.048], [1.535, 5.926, 14.766], [6.356, 6.872, 17.092], [9.788, 0.069, 13.069], [3.362, 3.112, 12.81], [7.661, 10.244, 18.839], [4.006, 5.73, 15.265], [10.46, 4.284, 15.448], [5.496, 2.169, 15.147], [4.647, 0.088, 17.551], [3.034, 7.489, 13.528], [6.754, 1.852, 19.235], [9.014, 6.669, 12.246]]}, "structure_after_r2SCAN": {"cell_angstrom": [10.5, 10.5, 28.0], "elements": "Si O Si Si Si O O O O Si O O Si O O O O O Si O O Si O O Si Si O Si O Si O O O O Si O O Si O Si O O O Si Si O Si Si Si O Si O O O Si O O O O O O O O Si O O O O O Si O O Hf O Hf O O O O O O Hf O O O Hf Hf O Hf O O Hf Hf Hf O O Hf O Hf O O Hf Hf Hf O Hf O O O Hf O O Hf Hf Hf O O O O O O Hf O O Hf O O O O O O O O O O Hf O O Hf Hf O O O O Mg Lu O O Mg Mg O O Mg O Lu O Lu O O Lu O O", "tags": "000010011100010000011100110110011101101110000110110000111001101111001000221212122212212122222111211121122122221122122121122111222221111112111111111111111111111111", "positions_angstrom": [[8.664, 9.329, 5.997], [10.185, 8.838, 5.936], [7.684, 6.596, 5.85], [7.259, 2.282, 8.276], [8.461, 5.906, 13.461], [2.057, 10.131, 5.918], [5.978, 1.662, 7.482], [2.752, 5.15, 10.383], [4.131, 6.45, 12.173], [2.826, 2.406, 8.843], [9.453, 3.037, 5.003], [3.985, 9.291, 7.393], [4.941, 5.082, 6.023], [10.024, 10.394, 9.138], [10.035, 4.465, 7.252], [1.264, 8.725, 7.982], [8.048, 9.364, 7.517], [1.68, 3.224, 8.049], [7.469, 8.053, 8.316], [2.961, 8.975, 12.094], [3.718, 7.343, 9.491], [1.595, 1.468, 14.337], [6.226, 5.941, 5.507], [8.746, 0.332, 5.387], [5.325, 4.343, 8.919], [4.014, 6.166, 10.619], [8.416, 2.32, 7.161], [8.578, 10.25, 9.901], [4.266, 3.128, 9.009], [5.539, 1.998, 5.936], [4.389, 0.881, 5.666], [1.062, 6.486, 11.889], [0.09, 8.27, 10.396], [7.543, 1.07, 9.418], [3.386, 0.126, 6.707], [2.27, 2.205, 10.337], [0.326, 5.083, 9.62], [2.026, 5.938, 5.871], [8.654, 10.488, 11.453], [3.428, 9.987, 10.982], [6.832, 3.694, 8.884], [6.88, 1.986, 5.014], [7.811, 8.13, 5.249], [4.512, 8.522, 8.694], [0.859, 4.606, 8.166], [1.33, 1.393, 12.666], [2.056, 2.642, 11.872], [1.22, 8.806, 6.36], [1.247, 5.165, 10.946], [5.337, 5.344, 10.161], [9.922, 4.499, 5.623], [8.8, 5.603, 5.228], [1.813, 5.718, 7.471], [5.887, 7.891, 8.176], [10.339, 7.596, 11.838], [0.972, 3.875, 11.861], [4.181, 0.745, 11.637], [4.932, 5.23, 7.627], [3.539, 5.602, 5.405], [2.068, 10.084, 10.039], [6.907, 6.205, 13.775], [0.9, 5.006, 5.107], [4.686, 9.623, 9.904], [0.782, 9.372, 9.394], [7.879, 8.709, 9.758], [7.169, 0.664, 16.748], [4.967, 3.49, 5.712], [1.839, 7.519, 5.618], [0.039, 8.619, 13.096], [8.409, 1.913, 5.589], [7.998, 6.759, 7.464], [3.024, 1.074, 7.951], [6.208, 5.463, 21.31], [7.32, 3.713, 21.019], [3.166, 0.818, 18.845], [10.041, 0.211, 20.822], [1.012, 8.682, 19.272], [7.65, 1.964, 22.833], [3.036, 0.78, 14.688], [4.842, 1.961, 22.785], [10.04, 3.706, 20.818], [3.544, 0.21, 22.408], [2.053, 8.453, 15.317], [2.072, 0.21, 21.016], [7.322, 0.216, 21.02], [0.1, 7.893, 15.086], [0.956, 1.96, 21.299], [6.284, 5.511, 19.234], [0.958, 8.961, 21.301], [2.4, 8.962, 22.831], [2.399, 1.963, 22.825], [8.796, 3.711, 22.406], [0.958, 5.459, 21.3], [7.47, 4.042, 18.67], [2.077, 10.423, 17.419], [4.666, 8.549, 14.673], [6.209, 8.965, 21.308], [9.584, 0.731, 17.938], [9.984, 6.827, 18.779], [1.443, 3.029, 14.757], [4.792, 0.214, 20.826], [5.195, 7.171, 18.572], [2.502, 6.435, 16.667], [8.795, 0.213, 22.408], [7.652, 5.462, 22.836], [9.002, 0.945, 15.896], [10.094, 1.962, 22.778], [4.842, 5.462, 22.784], [2.07, 7.211, 21.018], [6.206, 1.964, 21.309], [9.627, 9.299, 15.989], [1.662, 2.082, 19.194], [3.544, 7.21, 22.41], [3.542, 3.711, 22.409], [0.162, 9.623, 17.806], [10.039, 7.21, 20.818], [4.842, 8.96, 22.781], [1.66, 4.524, 16.916], [2.399, 5.46, 22.83], [8.989, 8.584, 18.511], [3.897, 2.569, 18.111], [8.798, 7.211, 22.409], [7.652, 8.967, 22.835], [0.556, 7.224, 17.037], [2.421, 4.022, 18.685], [3.628, 5.639, 18.245], [4.791, 7.211, 20.825], [10.094, 5.459, 22.775], [4.791, 3.711, 20.826], [2.071, 3.712, 21.013], [10.094, 8.956, 22.777], [8.3, 0.918, 14.042], [9.286, 6.414, 14.8], [3.73, 8.007, 17.312], [8.833, 4.35, 13.464], [3.534, 9.703, 16.035], [9.027, 2.897, 15.879], [7.32, 7.214, 21.025], [5.659, 2.04, 16.976], [5.649, 6.885, 15.141], [6.262, 2.263, 12.323], [6.115, 8.875, 19.195], [6.54, 3.83, 17.024], [8.968, 5.248, 18.164], [2.805, 4.4, 14.284], [7.36, 2.784, 13.93], [0.34, 0.62, 14.828], [1.034, 5.483, 19.252], [4.576, 1.783, 13.308], [6.106, 0.926, 11.032], [1.477, 6.022, 14.686], [6.299, 7.038, 16.913], [9.796, 0.171, 13.0], [3.277, 3.183, 12.781], [7.651, 10.399, 18.722], [3.954, 5.84, 15.186], [10.387, 4.407, 15.47], [5.475, 2.303, 15.024], [4.585, 0.235, 17.41], [2.938, 7.53, 13.473], [6.721, 2.03, 19.068], [8.978, 6.753, 12.13]]}, "run_times": ["melt and quench of 2 cells with the learned potential PET-MAD, 64 runs (162 atoms): 2,270 to 4,951 s each on 4 vCPUs (AMD EPYC, Intel Xeon).", "r²SCAN relaxation, 128 runs (162 atoms): 87 to 965 s each on 16 vCPUs (AMD EPYC, Intel Xeon).", "HSE06 single point, 4 runs (162 atoms): 624 to 1,263 s each on 16 vCPUs (AMD EPYC, Intel Xeon)."]}